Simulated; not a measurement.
{"material": "amorphous Hf₇₇Zr₁₄Ta₉ oxide", "family": "amorphous high-κ oxides", "design": {"base": "Hf", "second": "Ta", "second_percent": 9, "third": "Zr", "third_percent": 14, "fourth": null, "fourth_percent": 0, "nitrogen": 0}, "nominal_atomic_percent": {"Hf": 25.29, "O": 67.16, "Ta": 2.96, "Zr": 4.6}, "method": "One cell of this glass, which learned potentials quenched from the melt and DFT then relaxed. One cell's values scatter about the glass's. Springs kept the hot anions from pairing. So fast a quench leaves more disorder than a real glass has, and the composition may really crystallise or unmix. VASP then calculated the cells in r²SCAN+rVV10 at one k-point, without spin. A cell counts as relaxed if no force is over 0.15 eV/Å. A learned potential proposes how the ions follow a strain or a field, and directions in which it slides are pinned. That can leave one cell's modulus a fifth too high. The moduli are Voigt's averages, an upper bound. Neighbours are counted within 1.32 times the cation's usual distance to its three nearest anions, and their means are over the cations. The mean bond length averages each kind of bond's median. The formation energy is from the elements' crystals and molecules, whose runs had their own cutoff and k-meshes, with no correction. The electrons' responses are plain r²SCAN's. The spectrum is of independent electrons on a finer mesh, with the empty bands raised by HSE06's shift. Tauc's line is fitted where α is 30,000 to 200,000 per cm, and no gap is given where it ends well below the cells' lowest transitions. The index is at 633 nm, from ε∞ in a finite field, with that spectrum's dispersion.", "check_against_measurements": {"summary": "Against measurements on dense films and bulk glasses of oxides and oxynitrides, this method's mean error, and its root-mean-square error in a change, were: density 1% low and 5% (45 cases); Young's modulus 18% low and 21% (29 cases); index 1% high and 3% (34 cases); dielectric constant κ 3% low and 37% (76 cases); Tauc gap 13% low and 23% (31 cases, and 1 with no value). Over amorphous materials of all sorts, they were 1% high and 2% for 50 bond lengths, and 1% high and 13% for 53 coordination numbers. No formation energy or thermal conductivity was compared.", "properties": {"density": {"bar": "met", "least_change_taken_as_resolved": "12%"}, "Young's modulus": {"bar": "missed, with an error in a change of 21% (23% among films), against a bar of 11% and 64% for predicting no change", "least_change_taken_as_resolved": "26%"}, "refractive index": {"bar": "missed, with an error in a change of 4.1% among films, against a bar of 3.5% and 19% for predicting no change", "least_change_taken_as_resolved": "7%"}, "dielectric constant κ": {"bar": "missed, with an error in a change of 37% (45% among films), against a bar of 15% and 90% for predicting no change", "least_change_taken_as_resolved": "57%"}, "Tauc gap": {"bar": "missed, with an error in a change of 23%, against a bar of 9% and 39% for predicting no change", "least_change_taken_as_resolved": "26%"}, "mean bond length": {"bar": "missed, with an error in a change of 2.7% among films, against a bar of 2% and 22% for predicting no change", "least_change_taken_as_resolved": "4%"}, "mean coordination number": {"bar": "missed, with an error in a change of 13% (15% among films), against a bar of 10% and 69% for predicting no change", "least_change_taken_as_resolved": "17%"}}}, "atoms_in_the_cell": {"Hf": 25, "O": 65, "Ta": 2, "Zr": 5}, "density_g_per_cm3": 8.561, "youngs_modulus_gpa": 150.529, "mean_coordination": 6.375, "mean_bond_length_angstrom": 2.102, "formation_energy_ev_per_atom": -3.681, "static_dielectric_constant": 18.871, "refractive_index": 2.09, "tauc_gap_ev": 5.365, "bulk_modulus_gpa": 147.597, "shear_modulus_gpa": 56.589, "electronic_dielectric_constant": 4.237, "hse06_gap_between_levels_at_gamma_ev": 5.243, "failures": [], "structure_from_the_learned_potential": {"cubic_cell_side_angstrom": 10.718, "positions_angstrom": {"Hf": [[9.289, 6.599, 5.917], [3.823, 5.626, 9.191], [6.349, 10.292, 10.515], [9.07, 8.804, 8.931], [8.875, 5.377, 1.075], [2.604, 3.424, 6.512], [0.206, 2.466, 1.589], [6.864, 9.45, 6.69], [8.526, 3.574, 7.141], [4.154, 9.307, 4.957], [6.781, 1.999, 2.168], [0.108, 5.429, 9.22], [2.226, 2.711, 9.674], [5.352, 2.5, 9.138], [3.385, 0.173, 7.751], [10.436, 8.496, 1.83], [4.425, 6.298, 6.323], [4.624, 7.888, 1.526], [9.733, 3.682, 4.196], [1.606, 6.37, 4.472], [1.056, 10.41, 10.193], [1.475, 1.302, 4.444], [3.245, 0.226, 1.853], [1.595, 5.684, 1.363], [3.842, 3.323, 3.141]], "O": [[2.615, 5.274, 5.789], [1.406, 3.978, 8.25], [9.548, 5.245, 7.505], [4.407, 9.759, 0.693], [2.615, 4.948, 3.02], [2.048, 5.834, 10.04], [6.995, 10.658, 1.783], [10.602, 6.31, 0.445], [5.101, 0.472, 9.072], [3.104, 6.998, 7.821], [10.703, 9.835, 8.145], [10.35, 1.732, 3.39], [7.878, 7.024, 4.443], [8.709, 7.36, 1.865], [1.006, 3.208, 5.046], [10.505, 1.307, 0.012], [8.254, 4.64, 2.907], [10.229, 9.094, 10.631], [3.615, 2.209, 8.054], [4.213, 4.51, 7.507], [0.047, 0.07, 5.275], [10.496, 5.434, 4.746], [9.471, 4.19, 10.156], [2.498, 9.504, 9.01], [6.037, 6.736, 2.652], [8.552, 6.997, 9.654], [6.594, 8.358, 0.61], [5.798, 3.854, 2.82], [5.52, 8.02, 6.031], [4.06, 3.713, 10.127], [2.607, 1.075, 0.115], [8.107, 4.648, 5.433], [1.365, 1.126, 8.704], [9.286, 9.608, 3.051], [3.627, 2.63, 4.908], [10.57, 4.323, 2.28], [1.383, 9.917, 1.486], [2.101, 2.047, 2.557], [0.492, 7.534, 5.832], [9.651, 2.313, 8.301], [6.506, 1.846, 10.717], [0.724, 7.079, 2.795], [4.688, 1.635, 2.219], [8.421, 0.111, 6.687], [4.779, 6.729, 10.549], [7.259, 9.721, 4.669], [7.693, 1.887, 3.894], [8.496, 8.125, 6.998], [2.853, 7.226, 1.548], [5.031, 10.521, 6.468], [5.12, 9.053, 3.175], [7.096, 3.056, 8.411], [1.938, 1.333, 6.443], [9.394, 2.353, 5.811], [8.649, 2.549, 1.327], [2.909, 10.584, 3.868], [6.816, 8.886, 8.832], [0.083, 7.322, 8.544], [7.051, 5.385, 0.177], [3.293, 7.478, 4.851], [8.245, 0.033, 9.727], [5.798, 6.279, 8.263], [1.451, 3.692, 0.485], [5.426, 5.146, 5.067], [2.638, 9.556, 6.394]], "Ta": [[6.775, 5.461, 3.824], [6.658, 6.901, 9.829]], "Zr": [[8.816, 0.383, 4.607], [1.542, 8.251, 7.521], [10.614, 0.908, 7.173], [7.343, 8.666, 2.859], [8.616, 2.05, 10.071]]}}, "structure_relaxed_by_dft": {"cubic_cell_side_angstrom": 10.703, "positions_angstrom": {"Hf": [[9.282, 6.589, 5.918], [3.804, 5.621, 9.183], [6.33, 10.275, 10.513], [9.065, 8.788, 8.922], [8.846, 5.401, 1.066], [2.597, 3.423, 6.504], [0.192, 2.461, 1.579], [6.859, 9.451, 6.681], [8.504, 3.549, 7.114], [4.151, 9.308, 4.959], [6.771, 2.011, 2.163], [0.089, 5.423, 9.208], [2.209, 2.702, 9.66], [5.336, 2.498, 9.132], [3.372, 0.174, 7.758], [10.425, 8.495, 1.834], [4.428, 6.301, 6.315], [4.623, 7.867, 1.529], [9.73, 3.683, 4.179], [1.609, 6.361, 4.466], [1.063, 10.383, 10.181], [1.481, 1.304, 4.433], [3.243, 0.232, 1.854], [1.58, 5.669, 1.361], [3.831, 3.316, 3.132]], "O": [[2.621, 5.267, 5.776], [1.388, 3.965, 8.23], [9.526, 5.22, 7.493], [4.402, 9.741, 0.7], [2.595, 4.932, 3.016], [2.03, 5.817, 10.019], [6.977, 10.644, 1.787], [10.583, 6.304, 0.437], [5.087, 0.468, 9.067], [3.092, 6.979, 7.804], [10.693, 9.818, 8.143], [10.34, 1.724, 3.383], [7.873, 7.011, 4.441], [8.692, 7.362, 1.859], [0.997, 3.217, 5.028], [10.53, 1.328, 10.666], [8.234, 4.628, 2.88], [10.224, 9.073, 10.617], [3.604, 2.21, 8.045], [4.2, 4.507, 7.509], [0.062, 0.065, 5.271], [10.472, 5.44, 4.721], [9.448, 4.177, 10.156], [2.501, 9.47, 9.011], [6.026, 6.726, 2.652], [8.546, 6.975, 9.658], [6.582, 8.343, 0.61], [5.789, 3.85, 2.812], [5.52, 8.02, 6.02], [4.037, 3.705, 10.12], [2.612, 1.072, 0.112], [8.091, 4.634, 5.408], [1.403, 1.089, 8.673], [9.276, 9.606, 3.049], [3.615, 2.618, 4.896], [10.545, 4.317, 2.269], [1.372, 9.914, 1.502], [2.104, 2.049, 2.547], [0.488, 7.522, 5.827], [9.648, 2.322, 8.282], [6.493, 1.852, 0.005], [0.723, 7.067, 2.786], [4.688, 1.63, 2.221], [8.429, 0.111, 6.699], [4.773, 6.723, 10.527], [7.254, 9.719, 4.676], [7.688, 1.893, 3.886], [8.484, 8.112, 6.994], [2.849, 7.206, 1.544], [5.027, 10.518, 6.459], [5.116, 9.045, 3.177], [7.082, 3.005, 8.381], [1.933, 1.348, 6.425], [9.389, 2.338, 5.791], [8.662, 2.491, 1.328], [2.906, 10.572, 3.864], [6.809, 8.871, 8.826], [0.073, 7.311, 8.527], [7.024, 5.373, 0.171], [3.284, 7.481, 4.853], [8.241, 0.025, 9.735], [5.781, 6.288, 8.224], [1.452, 3.687, 0.492], [5.407, 5.12, 5.064], [2.632, 9.557, 6.395]], "Ta": [[6.769, 5.445, 3.829], [6.64, 6.904, 9.803]], "Zr": [[8.821, 0.396, 4.597], [1.54, 8.24, 7.508], [10.607, 0.906, 7.163], [7.328, 8.667, 2.861], [8.602, 2.044, 10.045]]}}, "run_times": ["melt and quench on the learned potential PET-MAD-S 1.6 (with VASP's single points, to correct its pressure), 6 runs (97 to 101 atoms): 5,090 to 8,801 s each on 4 vCPUs (AMD EPYC).", "r²SCAN+rVV10 relaxation in VASP, 6 runs (97 to 101 atoms): 425 to 2,297 s each on 16 vCPUs (AMD EPYC).", "r²SCAN response to a field in VASP, 4 runs (97 to 101 atoms): 1,380 to 2,194 s each on 16 vCPUs (AMD EPYC).", "r²SCAN+rVV10 force constants in VASP, 4 runs (97 to 101 atoms): 690 to 942 s each on 16 vCPUs (AMD EPYC, Intel Xeon).", "r²SCAN+rVV10 elastic constants in VASP, 6 runs (97 to 101 atoms): 767 to 1,684 s each on 16 vCPUs (AMD EPYC).", "HSE06 levels in VASP, 4 runs (97 to 101 atoms): 299 to 363 s each on 16 vCPUs (AMD EPYC, Intel Xeon).", "r²SCAN optical spectrum in VASP, 4 runs (97 to 101 atoms): 669 to 1,196 s each on 16 vCPUs (AMD EPYC)."]}